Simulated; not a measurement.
{"formula": "RbNaIn2I6", "space_group": "R3", "property": "Bader charges", "method": {"name": "r²SCAN+rVV10, with Bader's analysis of the density", "program": "our DFT code", "known_error": "In our tests on over 100 crystals, our DFT code's and VASP's mean charges of an element differed by 0.01 e in the median, and by about 0.3 e at most, in perchlorates, where our DFT code's match a calculation with all the electrons."}, "notes": ["Sites are numbered by element in the order of the structure's list, and are given only where an element's atoms differ by 0.05 e or more.", "A Bader charge is not an oxidation state: in a salt it's usually smaller, and in an alloy it also counts how the atoms share the space.", "Our own script averages the atoms' charges, and gives any maximum of the density on a bond between two like atoms of a non-metal or metalloid to those atoms.", "The values leave out spin–orbit coupling."], "caution": "The crystal's structure or ground state is in some doubt; see the notes after the results.", "structure": {"cell": {"a": 8.401, "c": 20.633}, "sites": [["Rb", "3a", 0, 0, 0], ["Na", "3a", 0, 0, 0.4927], ["In", "3a", 0, 0, 0.291], ["In", "3a", 0, 0, 0.7928], ["I", "9b", 0.0308, 0.4212, 0.0467], ["I", "9b", 0.0544, 0.6882, 0.8791]], "relaxed_in": "r²SCAN+rVV10", "starting_structure": "a calculated one from the Alexandria database"}, "values": {"mean_charges_e": {"Rb": 0.84, "Na": 0.88, "In": 0.93, "I": -0.6}, "charges_of_unlike_sites_e": {"In1": 1.19, "In2": 0.68}, "mean_basin_volumes_Å3": {"Rb": 30.8, "Na": 11.4, "In": 23.6, "I": 53.6}}, "ground_state": {"method": "r²SCAN+rVV10", "program": "our DFT code", "energy_above_hull_meV_per_atom": 75, "magnetic_order": "none"}, "notes_on_the_results": {"notes": ["The basins leave out 2% of the cell, where the density is under 0.001 electrons per bohr³.", "The remaining notes are on the crystal's structure and ground state.", "At its size, the gap in r²SCAN+rVV10 is typically 20 to 40% too narrow, by our tests, and can be under half the real one."]}, "run_times": {"this_property": ["Our DFT code, r²SCAN+rVV10 single point with Bader charges (10 atoms, 98 k-points): 52 s on 4 vCPUs (Intel Xeon)."]}}